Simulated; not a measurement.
{"formula": "CaRh2GaSn", "space_group": "P4/nmm", "property": "plasma frequency and Fermi velocity", "method": {"name": "r²SCAN", "program": "The DFT code and BoltzTraP2 26.3.1", "known_error": "In our tests on 28 metals, its plasma frequencies missed the measured ones by 13% in the median and were mostly too high, most of all in the magnets Fe and FeSn, at 1.7 and 2.6 times the measured."}, "notes": ["BoltzTraP2 interpolated the bands from 115 irreducible k-points. The sums over the Fermi surface are at 300 K, without spin–orbit coupling. The plasma frequency is Drude's, unscreened. All electrons are taken to have one mean free path λ, which isn't calculated. Correlations that make electrons heavier are left out."], "structure": {"origin_choice": 2, "cell": {"a": 4.415, "c": 10.062}, "sites": [["Ca", "2c", 0.25, 0.25, 0.2225], ["Rh", "2a", 0.75, 0.25, 0], ["Rh", "2c", 0.25, 0.25, 0.6433], ["Ga", "2c", 0.25, 0.25, 0.8878], ["Sn", "2b", 0.75, 0.25, 0.5]], "relaxed_in": "r²SCAN", "starting_structure": "a calculated one from the Open Quantum Materials Database"}, "values": {"plasma_frequency_eV": 3.98, "rms_fermi_velocity_1e5_m_per_s": 4.79, "resistivity_times_mean_free_path_1e-16_ohm_m2": 16.9, "lowest_plasma_frequency_eV": 3.07, "highest_plasma_frequency_eV": 4.36, "resistivity_times_mean_free_path_along_best_axis_1e-16_ohm_m2": 14.0, "resistivity_times_mean_free_path_along_worst_axis_1e-16_ohm_m2": 29.3}, "ground_state": {"method": "r²SCAN", "program": "dft", "energy_above_hull_meV_per_atom": 47, "magnetic_order": "none"}, "notes_on_the_results": {"notes": ["The plasma frequency is 4.36 eV in the ab plane and 3.07 along c, with a root mean square of 3.98. On their own k-mesh, these sums have 0.52 states per eV and atom at the Fermi level.", "The resistivity times λ is 14.0 × 10⁻¹⁶ Ω m² in the ab plane and 29.3 along c, with a harmonic mean of 16.9."]}, "run_times": {"this_property": ["r²SCAN single point with band energies (10 atoms, 256 k-points, bands at 50 k-points): 28 s on 4 vCPUs (Intel Xeon).", "r²SCAN single point with band energies, 2 runs (10 atoms, 256 k-points): 16 s (bands at 115 k-points) and 16 s (bands at 320 k-points) on 16 vCPUs (Intel Xeon).", "BoltzTraP2, band interpolation and Boltzmann transport, 2 runs (10 atoms, 8 bands): 5 s (50 irreducible k-points) and 5 s (115 irreducible k-points) on 4 vCPUs (AMD EPYC).", "Together these used 11 vCPU-minutes."]}}